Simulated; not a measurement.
{"capacitor": "A film of wurtzite Al₀.₈₆B₀.₁₄N (0001), 8 cation planes thick, at the polar bulk's lattice, between Ir(111) electrodes", "model": "It's a periodic stack at 0 K, which starts as one domain with abrupt, coherent interfaces, though the search may move their outermost anions. One slab of the electrode joins the film's top to the next image's bottom, which shorts the capacitor. The cell's area is 55.8 Å², each plane has 7 of the film's cations, and the electrodes are strained onto it. The alloy is one ordered arrangement, with the same composition in every layer, and its rarer cations in zigzag chains of neighbours across the film, so its gap can differ from a random alloy's. Unless a change is named, the film starts stoichiometric, in whole bilayers. Polarisation is counted from the flat, layered form's, so it points to the metal-polar face.", "method": "Plane-wave PAW DFT in VASP 6.6.1 at 520 eV, with 4 irreducible k-points, Gaussian smearing of 0.15 eV and no spin. For each face the learned potential PET-MAD proposed structures, from a basin-hopping search of the registry and the outermost atoms' places, at one orientation of the electrode. Where it found several low ones, they were ranked by three DFT steps each, in a film of 6 cation planes whose middle was held as in the bulk. The whole stack's atoms and its third cell vector were then relaxed in r²SCAN+rVV10, with PET-MAD proposing the steps. Every other method is a single point on that structure. A barrier is the distance from the Fermi level to the film's band edge, extrapolated to its outermost cations along the straight line of the electrostatic potential at its middle's atoms, whose slope is the field. In a polar (001) fluorite that line is fitted with a tail from each face, which falls to 31% a plane, so its field is the one that the middle would have without the faces' distortions. r²SCAN+rVV10's edges are those of a crystal that repeats the film's middle, on a Γ-centred mesh and without spin–orbit coupling. Each other method's edges are those, moved by its difference from r²SCAN+rVV10 in the bulk. r²SCAN+rVV10, PBEsol, LDA and RPBE, whose gaps are too small, are each self-consistent in the whole stack, as is TASK, whose gap is wider. The values with HSE06's edges keep r²SCAN+rVV10's potential and Fermi level in the stack. The polarisation is the Berry phase of the crystal that repeats the middle, and the displacement field adds the electrons' response to the film's field, by PBEsol's optical permittivity. A layer's offset is null where it lacks a fifth or more of the bulk's anions. A contact is a pair within 1.2 times the sum of its covalent radii, and isn't a bond where anions lie between two metals.", "known_errors": "These ideal interfaces miss our marks against measured ones, which are rough, oxidised and full of defects. Our 52 barriers with HSE06's edges are a mean of 0.6 eV (28%) off, counting three that we couldn't calculate as wholly wrong, and their changes between electrodes 0.47 eV (94%), with 71% of signs right. In GaN the Fermi level always came out too near the valence band, by up to 1.2 eV. In our own tests, HSE06 in the whole stack differed from its edges alone by a mean of 0.15 eV, and by up to 0.7 (25%). An electrode twice as thick moved two stacks' barriers by up to 0.07 eV (3%), and Quantum ESPRESSO matched VASP's PBEsol barriers to a mean of 0.01 eV (under 1%). The barriers' changes on switching also miss our mark. Eight are a mean of 0.7 eV (130%) from measured ones, which is worse than guessing no change. SrRuO₃'s screening length on BaTiO₃ is 2.1 and 3.4 times two measured ones. An electrode twice as thick moved two stacks' changes by 0.05 eV (14 and 10%). Faces of nearly the same energy can have very different barriers, and the search can miss a lower one. Between HfO₂, Hf₀.₅Zr₀.₅O₂ and ZrO₂ on one electrode, beyond the usual shift between those films, 30% of the barriers differed by over 0.25 eV (14% of their mean), and the worst by 2.5 eV, which can reverse the change on switching. So such a difference may come from the face that was found, and not from the film or electrode.", "numerical_checks": "The relaxation took 7 DFT points, and left a largest force of 0.022 eV/Å. A single point with spin ended with no moment over 0.05 µB. A finer k-mesh moves PBEsol's barriers by up to 0.004 eV (0.1% of its gap), and the voltage across the film from -0.605 to -0.608 V (by 1%).", "the_film's_bulk": {"lattice": "stress-free", "atoms_in_its_cell": 28, "that_cell's_r²SCAN+rVV10_edges_A": [8.015, 8.035, 4.827], "angles_deg": [90.0, 90.0, 120.0], "gaps_eV": {"r²SCAN+rVV10": 5.15, "PBEsol": 4.47, "LDA": 4.57, "RPBE": 4.58, "TASK": 6.17, "HSE06": 5.92}, "the_polar_phase's_r²SCAN+rVV10_polarisation_across_the_film_uC_per_cm2": 138.1, "its_PBEsol_optical_permittivity": 4.79}, "the_electrodes": {"crystal": "fcc Ir", "face": "Ir(111)", "r²SCAN+rVV10_bulk_a_b_c_A": [3.847, 3.847, 3.847], "principal_strains_to_fit_the_film_percent": [-1.5, -1.8], "atomic_planes": 5, "atoms_in_its_first_plane": {"Ir": 9}}, "on_switching": {"about": "The downward state is the upward one inverted. Each polarity has its own lowest interfaces, so these include any change in their bonding or registry, which a real electrode may not follow. The effective screening length is ε₀ times the barrier's change over the displacement field's, and is negative where that bonding outweighs the imperfect screening.", "either_electrode": {"electron_barrier_with_the_polarisation_pointing_away_less_towards_it_eV": {"r²SCAN+rVV10": 0.7, "PBEsol": 0.6, "LDA": 0.64, "RPBE": 0.62, "TASK": 0.77, "the_methods_agree_in_sign": "yes", "PBEsol_on_a_finer_k-mesh": 0.61}, "r²SCAN+rVV10_effective_screening_length_A": 0.023}}, "polarised_upwards": {"outcome": "It stays polar, with 99% of the bulk's polarisation across its middle.", "between_the_outermost_cation_planes_A": 17.11, "barriers_at_the_bottom_and_top_eV": {"HSE06's edges on r²SCAN+rVV10's line-up": {"for_electrons": [3.69, 2.98], "for_holes": [2.14, 2.84]}, "r²SCAN+rVV10": {"for_electrons": [3.57, 2.87], "for_holes": [1.49, 2.19]}, "PBEsol": {"for_electrons": [3.04, 2.44], "for_holes": [1.33, 1.94]}, "LDA": {"for_electrons": [3.14, 2.5], "for_holes": [1.33, 1.97]}, "RPBE": {"for_electrons": [3.11, 2.49], "for_holes": [1.37, 1.99]}, "TASK": {"for_electrons": [4.43, 3.66], "for_holes": [1.65, 2.42]}, "PBEsol_on_a_finer_k-mesh": {"for_electrons": [3.04, 2.44], "for_holes": [1.33, 1.93]}}, "upward_field_in_the_film_MV_per_cm": {"r²SCAN+rVV10": -4.1, "PBEsol": -3.5, "LDA": -3.7, "RPBE": -3.6, "TASK": -4.5}, "r²SCAN+rVV10_in_the_middle": {"upward_polarisation_of_its_structure_at_no_field_uC_per_cm2": 136.3, "upward_displacement_field_uC_per_cm2": 134.6, "strain_across_the_film_percent": -0.1}, "r²SCAN+rVV10_cation_planes_from_the_bottom": {"height_A": [0.0, 2.42, 4.83, 7.24, 9.65, 12.06, 14.49, 17.11], "cations'_offset_above_their_layer's_anions_A": [0.49, 0.55, 0.55, 0.55, 0.55, 0.55, 0.55, 0.58], "that_offset_in_the_bulk_A": [0.56, 0.56, 0.56, 0.56, 0.56, 0.56, 0.56, 0.56], "states_at_the_Fermi_level_per_eV_and_cation": [0.011, 0.0014, 0.00015, 2.2e-05, 5e-05, 0.00043, 0.0044, 0.017], "cations'_mean_Bader_charge_e": [2.36, 2.36, 2.36, 2.36, 2.36, 2.36, 2.36, 2.31]}, "r²SCAN+rVV10_interfaces": {"bottom": {"outermost_cations_to_the_electrode's_first_plane_A": 2.62, "that_plane's_buckling_A": 0.24, "outermost_non-metals'_heights_beyond_those_cations_A": {"N": [0.43, 0.44, 0.46, 0.47, 0.48, 0.52, 0.63]}, "contacts_from_the_film_to_the_electrode": [{"pair": "N–Ir", "per_nm2": 12.6, "shortest_and_mean_A": [2.12, 2.22]}, {"pair": "Al–Ir", "per_nm2": 16.1, "shortest_and_mean_A": [2.71, 2.88]}], "Bader_charge_of_the_electrode's_nearer_half_e_per_nm2": 1.64, "outermost_non-metals'_mean_Bader_charges_e": {"N": -1.98}, "search": "PET-MAD relaxed 192 structures, and DFT tried 4. In J/m² over the chosen one they had 0.00, 0.00, 0.06, 0.15 in r²SCAN+rVV10, roughly, and -0.05, 0.00, 0.02, 0.17 on PET-MAD."}, "top": {"outermost_cations_to_the_electrode's_first_plane_A": 2.41, "that_plane's_buckling_A": 0.21, "outermost_non-metals'_heights_beyond_those_cations_A": {"N": [-0.69, -0.68, -0.67, -0.67, -0.67, -0.65, -0.03]}, "contacts_from_the_film_to_the_electrode": [{"pair": "N–Ir", "per_nm2": 1.8, "shortest_and_mean_A": [2.28, 2.28]}, {"pair": "Al–Ir", "per_nm2": 25.1, "shortest_and_mean_A": [2.49, 2.77]}], "Bader_charge_of_the_electrode's_nearer_half_e_per_nm2": -6.51, "outermost_non-metals'_mean_Bader_charges_e": {"N": -2.32}, "search": "PET-MAD relaxed 192 structures, and DFT tried 2. In J/m² over the chosen one they had 0.00, 0.02 in r²SCAN+rVV10, roughly, and 0.00, 0.13 on PET-MAD."}}, "r²SCAN+rVV10_structure": {"formula": "N56B8Al48Ir45", "cell_A": [[8.015, 0.0, 0.0], [-4.021, 6.956, 0.0], [4.076, 2.404, 31.087]], "only_these_atoms_are_printed": "those from 0.7 Å inside the outermost cations' planes to 3.7 Å outside", "atoms_x_y_z_A": "Ir 4.21 4.03 -2.77; Ir 5.53 1.79 -2.76; Ir 2.97 1.77 -2.68; Ir 0.27 6.38 -2.57; Ir 0.06 1.72 -2.57; Ir -1.20 4.13 -2.57; Ir -2.44 6.52 -2.57; Ir 1.50 3.97 -2.56; Ir 2.95 6.25 -2.53; N 4.07 2.42 -0.63; N 1.59 0.30 -0.52; N -1.60 4.35 -0.48; N 0.55 6.48 -0.47; N 1.38 3.54 -0.46; N -0.74 1.36 -0.44; N 3.52 5.76 -0.43; Al 4.60 4.19 -0.09; Al 5.37 1.14 -0.07; Al 2.32 2.00 -0.03; Al -0.36 3.11 0.02; Al 1.81 5.23 0.04; Al -1.16 6.07 0.05; B 0.17 0.16 0.08; N 2.29 1.90 16.43; N 4.62 4.10 16.43; N -0.49 3.18 16.44; N -1.24 6.30 16.44; N 1.84 5.14 16.45; N 5.32 1.11 16.46; B 1.82 0.49 16.76; Al 4.07 2.39 17.08; N 0.38 0.22 17.09; Al -1.67 4.51 17.16; Al 1.23 3.46 17.16; Al 0.62 6.42 17.19; Al 3.57 5.43 17.21; Al 6.99 1.54 17.23; Ir 0.34 0.29 19.37; Ir 0.27 4.93 19.44; Ir 1.63 2.64 19.54; Ir 5.63 0.29 19.55; Ir 4.28 2.60 19.55; Ir -1.06 2.60 19.56; Ir -2.38 4.90 19.57; Ir 2.97 4.92 19.58; Ir 2.98 0.30 19.58"}}, "run_times": ["r²SCAN+rVV10 relaxation of the film's bulk crystal in VASP (28 atoms): 6,604 s on 32 vCPUs (AMD EPYC).", "r²SCAN+rVV10, PBEsol, LDA, RPBE, TASK band edges of the film's bulk crystal in VASP (28 atoms): 261 s on 32 vCPUs (Intel Xeon).", "HSE06 band edges of the film's bulk crystal in VASP (28 atoms): 4,354 s on 32 vCPUs (AMD EPYC).", "r²SCAN+rVV10 Berry phases and PBEsol optical permittivity of the film's bulk crystal in VASP (28 atoms): 1,156 s on 32 vCPUs (AMD EPYC).", "r²SCAN+rVV10 relaxation of an electrode's bulk crystal in VASP (4 atoms): 359 s on 16 vCPUs (AMD EPYC).", "search for an interface's structure with the learned potential PET-MAD, 2 runs (101 atoms): 587 to 678 s each on 32 vCPUs (AMD EPYC).", "first relaxation of a capacitor with the learned potential PET-MAD, 6 runs (129 to 157 atoms): 16 to 20 s each on 8 vCPUs (AMD EPYC, Intel Xeon).", "r²SCAN+rVV10 relaxation of a capacitor in VASP, with steps from PET-MAD, 6 runs (129 to 157 atoms): 1,145 to 3,191 s each on 32 vCPUs (AMD EPYC).", "r²SCAN+rVV10 single point of a capacitor in VASP, with Bader charges by critic2 (157 atoms): 1,837 s on 32 vCPUs (Intel Xeon).", "PBEsol, LDA, RPBE single points of a capacitor in VASP (157 atoms): 1,027 s on 32 vCPUs (AMD EPYC).", "PBEsol single point of a capacitor in VASP (157 atoms): 861 s on 32 vCPUs (AMD EPYC).", "r²SCAN+rVV10 single point of a capacitor with spin in VASP (157 atoms): 1,560 s on 32 vCPUs (AMD EPYC).", "TASK single point of a capacitor in VASP (157 atoms): 944 s on 32 vCPUs (Intel Xeon).", "r²SCAN+rVV10 band edges and Berry phase of a crystal that repeats the film's middle in VASP (28 atoms): 226 s on 32 vCPUs (AMD EPYC)."]}